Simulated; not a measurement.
{"series": "Core levels after adsorption of Mo(NtBu)2(NMe2)2 on Ru(0001)", "what_changes": "how the surface is ended", "about": "These values are gathered from the members' own records, and the series may have further members that aren't given here. A pair of members is compared in the methods that have both. The methods disagree on it if two put it in opposite orders, each by more than any stated margin, and it's otherwise too close to tell if one is within that margin. Signs are counted likewise. A percentage is null where the mean size is within the margin. Agreement between methods doesn't show that they're right.", "quantities": [{"quantity": "Mo 3d5/2 binding energy from the Fermi level, in eV", "methods_and_checks": ["Plane-wave PAW DFT in VASP 6.6.1, as the difference of total energies with and without a core hole, corrected on a surface for the hole's periodic images. Each functional takes the same structure, which r²SCAN+rVV10 in our DFT code relaxed, mostly from a learned potential's proposal. Each element's binding energies are tied to one measured line, so the functionals' agreement on their size shows little, and it's their changes between members that test them. The runs have a frozen core, and on our test molecules r²SCAN's 2p shifts of Al, Si, P and S were on average 6 to 7% larger than all-electron PySCF's, by up to 0.6 eV, and some metals' were off by as large a share or more. A small shift whose initial- and final-state parts nearly cancel can be off by a larger one. A member with unlike atoms of an element gives the sort that its note names. Unless the quantity names an element, that atom can be of another element from one member to the next, as the one that binds comes first. Outside metals each face has its own zero, its vacuum level, so a change of binding energy between faces includes that of their potentials, and spectra wouldn't show it as it stands. Members can differ in their site and coverage, and their own records have the known errors."], "members": [{"member": "bare Ru(0001)", "note": "3d5/2 of Mo in Mo(NtBu)2(NMe2)2, bonded to 4 N, and to Ru of the surface; its own record has a doubt; its sort is unchecked against measurements", "r²SCAN": 228.8, "RPBE": 228.69, "PBEsol": 228.67}, {"member": "Ru(0001), with a quarter layer of O in hcp hollows (2×2)", "note": "3d5/2 of Mo in Mo(NtBu)2(NMe2)2, bonded to 4 N, and to O and Ru of the surface; its sort is unchecked against measurements", "r²SCAN": 229.37, "RPBE": 229.23, "PBEsol": 229.2}], "agreement": {"margin": 0.1, "all methods": {"on_each_member's_sign": {"agree": 2, "disagree": 0}, "on_each_pair's_order": {"agree": 1, "disagree": 0}}, "RPBE against r²SCAN": {"on_each_member's_sign": {"agree": 2, "disagree": 0}, "on_each_pair's_order": {"agree": 1, "disagree": 0}, "mean_difference": -0.125, "mean_absolute_difference_as_percent_of_the_mean_size": 0.1, "mean_absolute_difference_in_changes_between_members_as_percent_of_their_mean_size": 5.3}, "PBEsol against r²SCAN": {"on_each_member's_sign": {"agree": 2, "disagree": 0}, "on_each_pair's_order": {"agree": 1, "disagree": 0}, "mean_difference": -0.15, "mean_absolute_difference_as_percent_of_the_mean_size": 0.1, "mean_absolute_difference_in_changes_between_members_as_percent_of_their_mean_size": 7.0}}}, {"quantity": "shift from free Mo(NtBu)2(NMe2)2's Mo bonded to 4 N, in eV", "methods_and_checks": ["Plane-wave PAW DFT in VASP 6.6.1, as the difference of total energies with and without a core hole, corrected on a surface for the hole's periodic images. Each functional takes the same structure, which r²SCAN+rVV10 in our DFT code relaxed, mostly from a learned potential's proposal. Each element's binding energies are tied to one measured line, so the functionals' agreement on their size shows little, and it's their changes between members that test them. The runs have a frozen core, and on our test molecules r²SCAN's 2p shifts of Al, Si, P and S were on average 6 to 7% larger than all-electron PySCF's, by up to 0.6 eV, and some metals' were off by as large a share or more. A small shift whose initial- and final-state parts nearly cancel can be off by a larger one. A member with unlike atoms of an element gives the sort that its note names. Unless the quantity names an element, that atom can be of another element from one member to the next, as the one that binds comes first. Outside metals each face has its own zero, its vacuum level, so a change of binding energy between faces includes that of their potentials, and spectra wouldn't show it as it stands. Members can differ in their site and coverage, and their own records have the known errors."], "members": [{"member": "bare Ru(0001)", "note": "3d5/2 of Mo in Mo(NtBu)2(NMe2)2, bonded to 4 N, and to Ru of the surface; counted from free Mo(NtBu)2(NMe2)2's Mo bonded to 4 N; its own record has a doubt; its sort is unchecked against measurements", "r²SCAN": -1.32, "RPBE": -1.31, "PBEsol": -0.99}, {"member": "Ru(0001), with a quarter layer of O in hcp hollows (2×2)", "note": "3d5/2 of Mo in Mo(NtBu)2(NMe2)2, bonded to 4 N, and to O and Ru of the surface; counted from free Mo(NtBu)2(NMe2)2's Mo bonded to 4 N; its sort is unchecked against measurements", "r²SCAN": -0.59, "RPBE": -0.62, "PBEsol": -0.33}], "agreement": {"margin": 0.1, "all methods": {"on_each_member's_sign": {"agree": 2, "disagree": 0}, "on_each_pair's_order": {"agree": 1, "disagree": 0}}, "RPBE against r²SCAN": {"on_each_member's_sign": {"agree": 2, "disagree": 0}, "on_each_pair's_order": {"agree": 1, "disagree": 0}, "mean_difference": -0.01, "mean_absolute_difference_as_percent_of_the_mean_size": 2.1, "mean_absolute_difference_in_changes_between_members_as_percent_of_their_mean_size": 5.5}, "PBEsol against r²SCAN": {"on_each_member's_sign": {"agree": 2, "disagree": 0}, "on_each_pair's_order": {"agree": 1, "disagree": 0}, "mean_difference": 0.295, "mean_absolute_difference_as_percent_of_the_mean_size": 30.9, "mean_absolute_difference_in_changes_between_members_as_percent_of_their_mean_size": 9.6}}}, {"quantity": "N 1s binding energy from the Fermi level, in eV", "methods_and_checks": ["Plane-wave PAW DFT in VASP 6.6.1, as the difference of total energies with and without a core hole, corrected on a surface for the hole's periodic images. Each functional takes the same structure, which r²SCAN+rVV10 in our DFT code relaxed, mostly from a learned potential's proposal. Each element's binding energies are tied to one measured line, so the functionals' agreement on their size shows little, and it's their changes between members that test them. The runs have a frozen core, and on our test molecules r²SCAN's 2p shifts of Al, Si, P and S were on average 6 to 7% larger than all-electron PySCF's, by up to 0.6 eV, and some metals' were off by as large a share or more. A small shift whose initial- and final-state parts nearly cancel can be off by a larger one. A member with unlike atoms of an element gives the sort that its note names. Unless the quantity names an element, that atom can be of another element from one member to the next, as the one that binds comes first. Outside metals each face has its own zero, its vacuum level, so a change of binding energy between faces includes that of their potentials, and spectra wouldn't show it as it stands. Members can differ in their site and coverage, and their own records have the known errors."], "members": [{"member": "bare Ru(0001)", "note": "1s of N in Mo(NtBu)2(NMe2)2, bonded to C and Mo, and to 2 Ru of the surface; its own record has a doubt; its sort is unchecked against measurements", "r²SCAN": 397.05, "RPBE": 397.16, "PBEsol": 397.38}, {"member": "Ru(0001), with a quarter layer of O in hcp hollows (2×2)", "note": "1s of N in Mo(NtBu)2(NMe2)2, bonded to C and Mo, and to 2 Ru of the surface; its sort is unchecked against measurements", "r²SCAN": 397.43, "RPBE": 397.51, "PBEsol": 397.74}], "agreement": {"margin": 0.1, "all methods": {"on_each_member's_sign": {"agree": 2, "disagree": 0}, "on_each_pair's_order": {"agree": 1, "disagree": 0}}, "RPBE against r²SCAN": {"on_each_member's_sign": {"agree": 2, "disagree": 0}, "on_each_pair's_order": {"agree": 1, "disagree": 0}, "mean_difference": 0.095, "mean_absolute_difference_as_percent_of_the_mean_size": 0.0, "mean_absolute_difference_in_changes_between_members_as_percent_of_their_mean_size": 7.9}, "PBEsol against r²SCAN": {"on_each_member's_sign": {"agree": 2, "disagree": 0}, "on_each_pair's_order": {"agree": 1, "disagree": 0}, "mean_difference": 0.32, "mean_absolute_difference_as_percent_of_the_mean_size": 0.1, "mean_absolute_difference_in_changes_between_members_as_percent_of_their_mean_size": 5.3}}}, {"quantity": "shift from free Mo(NtBu)2(NMe2)2's N bonded to C and Mo, in eV", "methods_and_checks": ["Plane-wave PAW DFT in VASP 6.6.1, as the difference of total energies with and without a core hole, corrected on a surface for the hole's periodic images. Each functional takes the same structure, which r²SCAN+rVV10 in our DFT code relaxed, mostly from a learned potential's proposal. Each element's binding energies are tied to one measured line, so the functionals' agreement on their size shows little, and it's their changes between members that test them. The runs have a frozen core, and on our test molecules r²SCAN's 2p shifts of Al, Si, P and S were on average 6 to 7% larger than all-electron PySCF's, by up to 0.6 eV, and some metals' were off by as large a share or more. A small shift whose initial- and final-state parts nearly cancel can be off by a larger one. A member with unlike atoms of an element gives the sort that its note names. Unless the quantity names an element, that atom can be of another element from one member to the next, as the one that binds comes first. Outside metals each face has its own zero, its vacuum level, so a change of binding energy between faces includes that of their potentials, and spectra wouldn't show it as it stands. Members can differ in their site and coverage, and their own records have the known errors."], "members": [{"member": "bare Ru(0001)", "note": "1s of N in Mo(NtBu)2(NMe2)2, bonded to C and Mo, and to 2 Ru of the surface; counted from free Mo(NtBu)2(NMe2)2's N bonded to C and Mo; its own record has a doubt; its sort is unchecked against measurements", "r²SCAN": 0.02, "RPBE": 0.04, "PBEsol": 0.28}, {"member": "Ru(0001), with a quarter layer of O in hcp hollows (2×2)", "note": "1s of N in Mo(NtBu)2(NMe2)2, bonded to C and Mo, and to 2 Ru of the surface; counted from free Mo(NtBu)2(NMe2)2's N bonded to C and Mo; its sort is unchecked against measurements", "r²SCAN": 0.56, "RPBE": 0.54, "PBEsol": 0.76}], "agreement": {"margin": 0.1, "all methods": {"on_each_member's_sign": {"agree": 1, "disagree": 0, "too_close_to_tell": 1}, "on_each_pair's_order": {"agree": 1, "disagree": 0}}, "RPBE against r²SCAN": {"on_each_member's_sign": {"agree": 1, "disagree": 0, "too_close_to_tell": 1}, "on_each_pair's_order": {"agree": 1, "disagree": 0}, "mean_difference": 0.0, "mean_absolute_difference_as_percent_of_the_mean_size": 6.9, "mean_absolute_difference_in_changes_between_members_as_percent_of_their_mean_size": 7.4}, "PBEsol against r²SCAN": {"on_each_member's_sign": {"agree": 1, "disagree": 0, "too_close_to_tell": 1}, "on_each_pair's_order": {"agree": 1, "disagree": 0}, "mean_difference": 0.23, "mean_absolute_difference_as_percent_of_the_mean_size": 79.3, "mean_absolute_difference_in_changes_between_members_as_percent_of_their_mean_size": 11.1}}}, {"quantity": "C 1s binding energy from the Fermi level, in eV", "methods_and_checks": ["Plane-wave PAW DFT in VASP 6.6.1, as the difference of total energies with and without a core hole, corrected on a surface for the hole's periodic images. Each functional takes the same structure, which r²SCAN+rVV10 in our DFT code relaxed, mostly from a learned potential's proposal. Each element's binding energies are tied to one measured line, so the functionals' agreement on their size shows little, and it's their changes between members that test them. The runs have a frozen core, and on our test molecules r²SCAN's 2p shifts of Al, Si, P and S were on average 6 to 7% larger than all-electron PySCF's, by up to 0.6 eV, and some metals' were off by as large a share or more. A small shift whose initial- and final-state parts nearly cancel can be off by a larger one. A member with unlike atoms of an element gives the sort that its note names. Unless the quantity names an element, that atom can be of another element from one member to the next, as the one that binds comes first. Outside metals each face has its own zero, its vacuum level, so a change of binding energy between faces includes that of their potentials, and spectra wouldn't show it as it stands. Members can differ in their site and coverage, and their own records have the known errors."], "members": [{"member": "bare Ru(0001)", "note": "1s of C in Mo(NtBu)2(NMe2)2, bonded to 3 H and C, and to Ru of the surface; its own record has a doubt; its sort is unchecked against measurements", "r²SCAN": 284.32, "RPBE": 284.32, "PBEsol": 284.3}, {"member": "Ru(0001), with a quarter layer of O in hcp hollows (2×2)", "note": "1s of C in Mo(NtBu)2(NMe2)2, bonded to 3 H and C, and to Ru of the surface; its sort is unchecked against measurements", "r²SCAN": 284.26, "RPBE": 284.28, "PBEsol": 284.26}], "agreement": {"margin": 0.1, "all methods": {"on_each_member's_sign": {"agree": 2, "disagree": 0}, "on_each_pair's_order": {"agree": 0, "disagree": 0, "too_close_to_tell": 1}}, "RPBE against r²SCAN": {"on_each_member's_sign": {"agree": 2, "disagree": 0}, "on_each_pair's_order": {"agree": 0, "disagree": 0, "too_close_to_tell": 1}, "mean_difference": 0.01, "mean_absolute_difference_as_percent_of_the_mean_size": 0.0, "mean_absolute_difference_in_changes_between_members_as_percent_of_their_mean_size": null}, "PBEsol against r²SCAN": {"on_each_member's_sign": {"agree": 2, "disagree": 0}, "on_each_pair's_order": {"agree": 0, "disagree": 0, "too_close_to_tell": 1}, "mean_difference": -0.01, "mean_absolute_difference_as_percent_of_the_mean_size": 0.0, "mean_absolute_difference_in_changes_between_members_as_percent_of_their_mean_size": null}}}, {"quantity": "shift from free Mo(NtBu)2(NMe2)2's C bonded to 3 H and C, in eV", "methods_and_checks": ["Plane-wave PAW DFT in VASP 6.6.1, as the difference of total energies with and without a core hole, corrected on a surface for the hole's periodic images. Each functional takes the same structure, which r²SCAN+rVV10 in our DFT code relaxed, mostly from a learned potential's proposal. Each element's binding energies are tied to one measured line, so the functionals' agreement on their size shows little, and it's their changes between members that test them. The runs have a frozen core, and on our test molecules r²SCAN's 2p shifts of Al, Si, P and S were on average 6 to 7% larger than all-electron PySCF's, by up to 0.6 eV, and some metals' were off by as large a share or more. A small shift whose initial- and final-state parts nearly cancel can be off by a larger one. A member with unlike atoms of an element gives the sort that its note names. Unless the quantity names an element, that atom can be of another element from one member to the next, as the one that binds comes first. Outside metals each face has its own zero, its vacuum level, so a change of binding energy between faces includes that of their potentials, and spectra wouldn't show it as it stands. Members can differ in their site and coverage, and their own records have the known errors."], "members": [{"member": "bare Ru(0001)", "note": "1s of C in Mo(NtBu)2(NMe2)2, bonded to 3 H and C, and to Ru of the surface; counted from free Mo(NtBu)2(NMe2)2's C bonded to 3 H and C; its own record has a doubt; its sort is unchecked against measurements", "r²SCAN": -0.51, "RPBE": -0.65, "PBEsol": -0.44}, {"member": "Ru(0001), with a quarter layer of O in hcp hollows (2×2)", "note": "1s of C in Mo(NtBu)2(NMe2)2, bonded to 3 H and C, and to Ru of the surface; counted from free Mo(NtBu)2(NMe2)2's C bonded to 3 H and C; its sort is unchecked against measurements", "r²SCAN": -0.42, "RPBE": -0.55, "PBEsol": -0.36}], "agreement": {"margin": 0.1, "all methods": {"on_each_member's_sign": {"agree": 2, "disagree": 0}, "on_each_pair's_order": {"agree": 0, "disagree": 0, "too_close_to_tell": 1}}, "RPBE against r²SCAN": {"on_each_member's_sign": {"agree": 2, "disagree": 0}, "on_each_pair's_order": {"agree": 0, "disagree": 0, "too_close_to_tell": 1}, "mean_difference": -0.135, "mean_absolute_difference_as_percent_of_the_mean_size": 29.0, "mean_absolute_difference_in_changes_between_members_as_percent_of_their_mean_size": null}, "PBEsol against r²SCAN": {"on_each_member's_sign": {"agree": 2, "disagree": 0}, "on_each_pair's_order": {"agree": 0, "disagree": 0, "too_close_to_tell": 1}, "mean_difference": 0.065, "mean_absolute_difference_as_percent_of_the_mean_size": 14.0, "mean_absolute_difference_in_changes_between_members_as_percent_of_their_mean_size": null}}}, {"quantity": "shift from free Mo(NtBu)2(NMe2)2's N bonded to 2 C and Mo, in eV", "methods_and_checks": ["Plane-wave PAW DFT in VASP 6.6.1, as the difference of total energies with and without a core hole, corrected on a surface for the hole's periodic images. Each functional takes the same structure, which r²SCAN+rVV10 in our DFT code relaxed, mostly from a learned potential's proposal. Each element's binding energies are tied to one measured line, so the functionals' agreement on their size shows little, and it's their changes between members that test them. The runs have a frozen core, and on our test molecules r²SCAN's 2p shifts of Al, Si, P and S were on average 6 to 7% larger than all-electron PySCF's, by up to 0.6 eV, and some metals' were off by as large a share or more. A small shift whose initial- and final-state parts nearly cancel can be off by a larger one. A member with unlike atoms of an element gives the sort that its note names. Unless the quantity names an element, that atom can be of another element from one member to the next, as the one that binds comes first. Outside metals each face has its own zero, its vacuum level, so a change of binding energy between faces includes that of their potentials, and spectra wouldn't show it as it stands. Members can differ in their site and coverage, and their own records have the known errors."], "members": [{"member": "bare Ru(0001)", "note": "1s of N in Mo(NtBu)2(NMe2)2, bonded to 2 C and Mo, and to Ru of the surface; counted from free Mo(NtBu)2(NMe2)2's N bonded to 2 C and Mo; its own record has a doubt; its sort is unchecked against measurements", "r²SCAN": -0.14, "RPBE": -0.2, "PBEsol": 0.04}, {"member": "Ru(0001), with a quarter layer of O in hcp hollows (2×2)", "note": "1s of N in Mo(NtBu)2(NMe2)2, bonded to 2 C and Mo, and to Ru of the surface; counted from free Mo(NtBu)2(NMe2)2's N bonded to 2 C and Mo; its sort is unchecked against measurements", "r²SCAN": 0.1, "RPBE": 0.06, "PBEsol": 0.28}], "agreement": {"margin": 0.1, "all methods": {"on_each_member's_sign": {"agree": 0, "disagree": 0, "too_close_to_tell": 2}, "on_each_pair's_order": {"agree": 1, "disagree": 0}}, "RPBE against r²SCAN": {"on_each_member's_sign": {"agree": 1, "disagree": 0, "too_close_to_tell": 1}, "on_each_pair's_order": {"agree": 1, "disagree": 0}, "mean_difference": -0.05, "mean_absolute_difference_as_percent_of_the_mean_size": 41.7, "mean_absolute_difference_in_changes_between_members_as_percent_of_their_mean_size": 8.3}, "PBEsol against r²SCAN": {"on_each_member's_sign": {"agree": 0, "disagree": 0, "too_close_to_tell": 2}, "on_each_pair's_order": {"agree": 1, "disagree": 0}, "mean_difference": 0.18, "mean_absolute_difference_as_percent_of_the_mean_size": 150.0, "mean_absolute_difference_in_changes_between_members_as_percent_of_their_mean_size": 0.0}}}, {"quantity": "shift from free Mo(NtBu)2(NMe2)2's C bonded to 3 H and N, in eV", "methods_and_checks": ["Plane-wave PAW DFT in VASP 6.6.1, as the difference of total energies with and without a core hole, corrected on a surface for the hole's periodic images. Each functional takes the same structure, which r²SCAN+rVV10 in our DFT code relaxed, mostly from a learned potential's proposal. Each element's binding energies are tied to one measured line, so the functionals' agreement on their size shows little, and it's their changes between members that test them. The runs have a frozen core, and on our test molecules r²SCAN's 2p shifts of Al, Si, P and S were on average 6 to 7% larger than all-electron PySCF's, by up to 0.6 eV, and some metals' were off by as large a share or more. A small shift whose initial- and final-state parts nearly cancel can be off by a larger one. A member with unlike atoms of an element gives the sort that its note names. Unless the quantity names an element, that atom can be of another element from one member to the next, as the one that binds comes first. Outside metals each face has its own zero, its vacuum level, so a change of binding energy between faces includes that of their potentials, and spectra wouldn't show it as it stands. Members can differ in their site and coverage, and their own records have the known errors."], "members": [{"member": "bare Ru(0001)", "note": "1s of C in Mo(NtBu)2(NMe2)2, bonded to 3 H and N; counted from free Mo(NtBu)2(NMe2)2's C bonded to 3 H and N; its own record has a doubt; its sort is unchecked against measurements", "r²SCAN": -0.54, "RPBE": -0.66, "PBEsol": -0.46}, {"member": "Ru(0001), with a quarter layer of O in hcp hollows (2×2)", "note": "1s of C in Mo(NtBu)2(NMe2)2, bonded to 3 H and N; counted from free Mo(NtBu)2(NMe2)2's C bonded to 3 H and N; its sort is unchecked against measurements", "r²SCAN": -0.82, "RPBE": -0.9, "PBEsol": -0.72}], "agreement": {"margin": 0.1, "all methods": {"on_each_member's_sign": {"agree": 2, "disagree": 0}, "on_each_pair's_order": {"agree": 1, "disagree": 0}}, "RPBE against r²SCAN": {"on_each_member's_sign": {"agree": 2, "disagree": 0}, "on_each_pair's_order": {"agree": 1, "disagree": 0}, "mean_difference": -0.1, "mean_absolute_difference_as_percent_of_the_mean_size": 14.7, "mean_absolute_difference_in_changes_between_members_as_percent_of_their_mean_size": 14.3}, "PBEsol against r²SCAN": {"on_each_member's_sign": {"agree": 2, "disagree": 0}, "on_each_pair's_order": {"agree": 1, "disagree": 0}, "mean_difference": 0.09, "mean_absolute_difference_as_percent_of_the_mean_size": 13.2, "mean_absolute_difference_in_changes_between_members_as_percent_of_their_mean_size": 7.1}}}, {"quantity": "shift from free Mo(NtBu)2(NMe2)2's C bonded to N and 3 C, in eV", "methods_and_checks": ["Plane-wave PAW DFT in VASP 6.6.1, as the difference of total energies with and without a core hole, corrected on a surface for the hole's periodic images. Each functional takes the same structure, which r²SCAN+rVV10 in our DFT code relaxed, mostly from a learned potential's proposal. Each element's binding energies are tied to one measured line, so the functionals' agreement on their size shows little, and it's their changes between members that test them. The runs have a frozen core, and on our test molecules r²SCAN's 2p shifts of Al, Si, P and S were on average 6 to 7% larger than all-electron PySCF's, by up to 0.6 eV, and some metals' were off by as large a share or more. A small shift whose initial- and final-state parts nearly cancel can be off by a larger one. A member with unlike atoms of an element gives the sort that its note names. Unless the quantity names an element, that atom can be of another element from one member to the next, as the one that binds comes first. Outside metals each face has its own zero, its vacuum level, so a change of binding energy between faces includes that of their potentials, and spectra wouldn't show it as it stands. Members can differ in their site and coverage, and their own records have the known errors."], "members": [{"member": "bare Ru(0001)", "note": "1s of C in Mo(NtBu)2(NMe2)2, bonded to N and 3 C; the mean of 1 at -0.33 and 1 at 0.07 in r²SCAN; counted from free Mo(NtBu)2(NMe2)2's C bonded to N and 3 C; its own record has a doubt; its sort is unchecked against measurements", "r²SCAN": -0.13, "RPBE": -0.25, "PBEsol": -0.06}, {"member": "Ru(0001), with a quarter layer of O in hcp hollows (2×2)", "note": "1s of C in Mo(NtBu)2(NMe2)2, bonded to 3 C and N; counted from free Mo(NtBu)2(NMe2)2's C bonded to N and 3 C; its sort is unchecked against measurements", "r²SCAN": -0.07, "RPBE": -0.18, "PBEsol": 0.0}], "agreement": {"margin": 0.1, "all methods": {"on_each_member's_sign": {"agree": 0, "disagree": 0, "too_close_to_tell": 2}, "on_each_pair's_order": {"agree": 0, "disagree": 0, "too_close_to_tell": 1}}, "RPBE against r²SCAN": {"on_each_member's_sign": {"agree": 1, "disagree": 0, "too_close_to_tell": 1}, "on_each_pair's_order": {"agree": 0, "disagree": 0, "too_close_to_tell": 1}, "mean_difference": -0.115, "mean_absolute_difference_as_percent_of_the_mean_size": null, "mean_absolute_difference_in_changes_between_members_as_percent_of_their_mean_size": null}, "PBEsol against r²SCAN": {"on_each_member's_sign": {"agree": 0, "disagree": 0, "too_close_to_tell": 2}, "on_each_pair's_order": {"agree": 0, "disagree": 0, "too_close_to_tell": 1}, "mean_difference": 0.07, "mean_absolute_difference_as_percent_of_the_mean_size": null, "mean_absolute_difference_in_changes_between_members_as_percent_of_their_mean_size": null}}}, {"quantity": "shift from the substrate's own line, of a surface atom that the species has changed, in eV", "methods_and_checks": ["Plane-wave PAW DFT in VASP 6.6.1, as the difference of total energies with and without a core hole, corrected on a surface for the hole's periodic images. Each functional takes the same structure, which r²SCAN+rVV10 in our DFT code relaxed, mostly from a learned potential's proposal. Each element's binding energies are tied to one measured line, so the functionals' agreement on their size shows little, and it's their changes between members that test them. The runs have a frozen core, and on our test molecules r²SCAN's 2p shifts of Al, Si, P and S were on average 6 to 7% larger than all-electron PySCF's, by up to 0.6 eV, and some metals' were off by as large a share or more. A small shift whose initial- and final-state parts nearly cancel can be off by a larger one. A member with unlike atoms of an element gives the sort that its note names. Unless the quantity names an element, that atom can be of another element from one member to the next, as the one that binds comes first. Outside metals each face has its own zero, its vacuum level, so a change of binding energy between faces includes that of their potentials, and spectra wouldn't show it as it stands. Members can differ in their site and coverage, and their own records have the known errors."], "members": [{"member": "bare Ru(0001)", "note": "3d5/2 of surface Ru bonded to 9 Ru, and to N of the species; its own record has a doubt; its sort is unchecked against measurements", "r²SCAN": -0.25, "RPBE": -0.24, "PBEsol": -0.21}, {"member": "Ru(0001), with a quarter layer of O in hcp hollows (2×2)", "note": "3d5/2 of surface Ru bonded to 9 Ru, and to N of the species; its sort is unchecked against measurements", "r²SCAN": -0.31, "RPBE": -0.29, "PBEsol": -0.26}], "agreement": {"margin": 0.1, "all methods": {"on_each_member's_sign": {"agree": 2, "disagree": 0}, "on_each_pair's_order": {"agree": 0, "disagree": 0, "too_close_to_tell": 1}}, "RPBE against r²SCAN": {"on_each_member's_sign": {"agree": 2, "disagree": 0}, "on_each_pair's_order": {"agree": 0, "disagree": 0, "too_close_to_tell": 1}, "mean_difference": 0.015, "mean_absolute_difference_as_percent_of_the_mean_size": 5.4, "mean_absolute_difference_in_changes_between_members_as_percent_of_their_mean_size": null}, "PBEsol against r²SCAN": {"on_each_member's_sign": {"agree": 2, "disagree": 0}, "on_each_pair's_order": {"agree": 0, "disagree": 0, "too_close_to_tell": 1}, "mean_difference": 0.045, "mean_absolute_difference_as_percent_of_the_mean_size": 16.1, "mean_absolute_difference_in_changes_between_members_as_percent_of_their_mean_size": null}}}]}